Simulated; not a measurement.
{"material": "Ag₃Sn with Fe on 5 of 18 Ag sites and Sb on 3 of 6 Sn sites", "family": "alloyed compounds of solder joints and wire bonds", "design": {"compound": "Ag3Sn", "pad_additive": "Fe", "pad_percent": 30, "solder_additive": "Sb", "solder_percent": 50}, "formula": "Ag13Fe5Sn3Sb3", "started_from": "a measured structure of the plain compound (Fairhurst and Cohen, Acta Crystallographica B, 1972; Crystallography Open Database 9011118)", "space_group_of_that_start": "Pmmn", "method": "r²SCAN, at 0 K, with the cell and atoms relaxed and without spin–orbit coupling", "check_against_measurements": {"summary": "For plain compounds the change of volume passed its check against diffraction, where differences between two missed by 1.6 percentage points (root mean square, 106 crystals), or 2.1 for those of Fe and Co (19). So did an additive's effect on it in alloys without Fe or Co, missing by 0.8 in 10 series. The heat was compared with calorimetry on 52 crystals, and on 11 additions, whose effects it missed by 3.7 kJ for each mole of atoms, against a bar of 2.5, and the energy above rivals is unchecked.", "properties": {"change of volume": {"bar": "missed, with an error in an additive's effect of 1.01 percentage points in alloys with Fe or Co, the only ones that missed, against a bar of 1 and 1.7 for predicting no change", "least_change_taken_as_resolved": "2.2 percentage points"}, "heat of reaction": {"bar": "missed, with an error in a change of 11 kJ for each mole of atoms, against a bar of 8 and 27 for predicting no change", "least_change_taken_as_resolved": "11.1 kJ/mol of atoms"}}}, "warnings": "The compound is in the lowest of the ordered structures that were tried, which isn't always the one that is known, and it may form only when hot or under pressure. Most measured compounds of Cu, Ni, Fe and Co give out more heat than is calculated, so a positive heat needn't mean that one doesn't form. The rivals are the elements and a list of binary compounds, calculated in the same way, with no solid solutions or ternary compounds. Phonons aren't tested.", "volume_change_on_forming_from_the_solid_elements_percent": -5.88, "heat_of_formation_kJ_per_mole_of_atoms": 15.71, "energy_above_its_rivals_kJ_per_mole_of_atoms": 16.67, "rivals_lowest_mixture_by_shares_of_the_atoms": {"Ag": 0.542, "Fe": 0.208, "SnSb": 0.25}, "largest_move_of_an_atom_on_relaxing_angstrom": 0.43, "largest_strain_of_the_cells_shape_percent": 1.6, "passes_the_test_of_stability": false, "test_of_stability": "On relaxing, no atom moves by over 0.6 Å and the cell's shape strains by at most 12%. The crystal also lies at most 5 kJ for each mole of atoms above its rivals, or, if the compound without additives already lies above its own rivals, at most 5 kJ more than that.", "volume_cubic_angstrom_per_atom": 18.081, "density_g_per_cm3": 9.195, "structure_before_relaxing": {"cell_angstrom": [[6.8605, 0.0, 0.0], [3.1525, 6.7382, 0.0], [0.5554, 1.5339, 8.8385]], "symbols": ["Ag", "Ag", "Ag", "Fe", "Ag", "Ag", "Sn", "Sn", "Ag", "Ag", "Ag", "Fe", "Ag", "Fe", "Sb", "Sn", "Ag", "Ag", "Fe", "Ag", "Fe", "Ag", "Sb", "Sb"], "fractional_positions": [[0.88513, 0.05743, 0.94257], [0.11487, 0.44257, 0.05743], [0.30793, 0.72103, 0.02897], [0.35873, 0.44563, 0.30437], [0.4746, 0.3877, 0.8623], [0.5254, 0.1123, 0.1377], [0.72087, 0.38957, 0.11043], [0.27913, 0.11043, 0.88957], [0.5518, 0.7241, 0.2759], [0.78153, 0.10923, 0.39077], [0.9746, 0.3877, 0.3623], [0.0254, 0.1123, 0.6377], [0.14127, 0.05437, 0.19563], [0.19207, 0.77897, 0.47103], [0.38753, 0.05623, 0.44377], [0.9458, 0.7771, 0.2229], [0.21847, 0.39077, 0.60923], [0.4482, 0.7759, 0.7241], [0.64127, 0.05437, 0.69563], [0.69207, 0.77897, 0.97103], [0.80793, 0.72103, 0.52897], [0.85873, 0.44563, 0.80437], [0.0542, 0.7229, 0.7771], [0.61247, 0.44377, 0.55623]]}, "structure_after_relaxing": {"cell_angstrom": [[6.9442, 0.0121, 0.0585], [3.2026, 6.883, -0.041], [0.6402, 1.4778, 9.0773]], "symbols": ["Ag", "Ag", "Ag", "Fe", "Ag", "Ag", "Sn", "Sn", "Ag", "Ag", "Ag", "Fe", "Ag", "Fe", "Sb", "Sn", "Ag", "Ag", "Fe", "Ag", "Fe", "Ag", "Sb", "Sb"], "fractional_positions": [[0.88855, 0.05626, 0.93708], [0.11385, 0.44055, 0.06668], [0.30842, 0.71919, 0.03624], [0.35265, 0.47225, 0.33001], [0.47814, 0.37252, 0.86467], [0.5188, 0.12199, 0.14043], [0.70379, 0.40046, 0.11509], [0.28614, 0.10473, 0.87549], [0.55342, 0.73289, 0.28126], [0.77783, 0.11743, 0.37369], [0.97914, 0.3887, 0.37021], [0.0028, 0.08043, 0.61515], [0.14303, 0.05561, 0.18837], [0.17554, 0.78086, 0.47093], [0.3794, 0.04567, 0.45833], [0.95704, 0.76763, 0.2351], [0.20598, 0.39271, 0.60903], [0.46621, 0.76374, 0.72572], [0.65908, 0.04466, 0.67154], [0.69155, 0.78552, 0.96997], [0.83108, 0.75394, 0.53318], [0.8617, 0.4353, 0.80824], [0.04827, 0.7332, 0.7656], [0.61758, 0.43376, 0.55799]]}, "additives_sites": "One ordered arrangement, the lowest that the learned potential PET-MAD found on relaxing candidates. It also gave the starting volume.", "moments_from_a_parallel_start_bohr_magnetons": [-0.0, 0.0, 0.0, 3.03, 0.0, 0.0, -0.01, -0.02, -0.0, -0.0, -0.0, 2.93, 0.0, 3.01, -0.0, -0.02, -0.0, -0.0, 2.97, 0.0, 3.0, -0.0, -0.0, 0.0], "run_times": ["search of arrangements with the learned potential PET-MAD (24 atoms): 160 s on 16 vCPUs (Intel Xeon).", "r²SCAN relaxation of the cell, 2 runs (24 atoms): 2,785 to 4,799 s each on 16 vCPUs (AMD EPYC).", "r²SCAN relaxation of the cell, 2 runs (24 atoms): 2,118 to 2,617 s each on 60 vCPUs (AMD EPYC)."]}